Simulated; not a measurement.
{"property": "hyperfine couplings of a paramagnetic defect, as ESR and ENDOR would see them", "host": "Hf₀.₅Zr₀.₅O₂ in hafnia's polar orthorhombic form, with Hf and Zr in alternate (001) planes", "formula": "HfZrO4", "defect": "Sc on a site of Hf next to an interstitial H", "symbol": "Sc_Hf–H_i", "charge": 1, "spin_S": "1/2", "method": "Every coupling is calculated by DFT, and not measured, in the plane-wave PAW program VASP 6.6.1 (a patched build), with the tensors as in Szász, Hornos, Marsman and Gali (Phys. Rev. B 88, 075202). Each is under its method's name: the screened hybrid HSE06; DD-PBE0, an unscreened hybrid with a share of 1/ε∞ = 0.205 of exact exchange (with ε∞ from r²SCAN in our DFT code); the meta-GGA r²SCAN; or the GGA PBEsol. With less exact exchange a trapped carrier tends to spread further. The cell has 144 sites, on r²SCAN's lattice from our DFT code, with the Γ point alone, a cutoff of 400 eV and the PAW files H, Hf_sv, O, Sc_sv and Zr_sv_GW. The starting structure and the spin came from an earlier search over sites, shapes and spins, in r²SCAN and HSE06 in our DFT code. HSE06 relaxed it at that spin, aiming at forces under 0.05 eV/Å. Each method was then made self-consistent at that one structure and spin, from HSE06's orbitals. The contact term includes VASP's perturbative term for the core's polarisation at O and Sc, which VASP finds with a GGA's potential in every method. It leaves out the frozen core's polarisation at Hf and Zr. No quadrupole coupling is given for Hf, as the field gradient there depends too much on the PAW file or on spin–orbit coupling. The calculation is scalar-relativistic, with no spin–orbit coupling, and so has no g shift and no orbital term. It has no vibrations either. Nuclear spins, moments and abundances are from EasySpin's table, after Stone (IAEA INDC(NDS)-0658 and 0650).", "lab_check": "For nuclei other than transition-metal guests' own, the method passed its check against 73 measured couplings of 45 centres: HSE06's median error in a coupling's size was 7%, with 65 within 30%. DD-PBE0's was 7%, r²SCAN's 10% and PBEsol's 19%. HSE06's median error in 16 measured quadrupole couplings' sizes was 8%, and 58 of 71 centres had the point group of their source's model. Signs weren't checked, and many of the measured values were read from abstracts or from others' tables. Another 8 measured centres have no finished calculation.", "known_error": "In tests in HSE06 on a few centres, the largest coupling of the atom with the most spin changed by up to 7% in a cell twice as large (5 centres, in SiC, AlN, Si₃N₄ and HfO₂), by up to 3% with a higher cutoff and finer grids (9 centres), and by under 1% when relaxed further (10). In the first two of those tests, weaker couplings changed by up to 11% and 6%. All of those were at the Γ point. For five more centres in smaller cells of InGaZnO₄, In₂O₃ and ZnO, three of them at a mean-value point, the higher cutoff and finer grids changed none by over 4%. In narrower gaps the spin reaches further, and the errors are larger: for Se⁺ in Si, in PBEsol, 512 sites on a mesh changed the nearest Si's coupling by about 20%, and a weaker one by over a factor of two. Each PAW file was tested on a few small radicals or free ions, against all-electron X2C in PySCF in the same functional, with the coupling's operator by our own code. Each isotope below has VASP's error in a for the worst test with s-like spin, and for the worst with pure p or d spin, whose a comes from polarisation alone, where there was such a test. Those errors are percentages of the all-electron HSE06 value, and a positive one lies on the side away from zero. With p or d spin, much of r²SCAN's and PBEsol's difference from HSE06 in a is this error in the core's treatment, so b and the atoms' spins compare the functionals more fairly. The field gradients weren't tested in that way. Quadrupole couplings of B, Zn, Ga, Ge and In may be somewhat off. Searching 61 defects again, with three times the random moves, found a lower state at 7 of their 183 stable charges (4%).", "definitions": "Couplings are for H = S·A·I, with the state's whole spin S, and include the sign of the isotope's magnetic moment. The isotropic part a is the contact term. The axial part b is half of the dipolar principal value of largest size, so an axial tensor has a + 2b along its axis and a − b across it. At g = 2, 28.0 MHz splits a line by 1 mT. Vzz is the electric field gradient's principal value of largest size, and η is |Vxx − Vyy|/|Vzz|. In the methods other than HSE06, b and Vzz are from the principal values whose axes lie nearest to HSE06's. An atom's spin is the net spin, in electrons, of all the space that is nearer to it than to any other atom, so a vacancy's is shared among its neighbours. The parts by angular momentum are those within its PAW sphere, which misses much of a diffuse orbital and can take in some of a neighbour's. Places are in Å from the defect's middle. They and the axes are in the Cartesian frame of the primitive cell below. A small v is a vacancy.", "notes": ["A small a of Zr is rough, and wasn't used in finding the point group. The couplings were calculated with VASP's fine grid doubled. "], "structure_in_HSE06": {"in_words": "One Sc lies on a 7-fold site of Hf, with 7 O at 2.05 to 2.32 Å and 1 H at 2.28 Å. One H lies between the sites, with 1 O at 0.98 Å. Those two atoms are 2.28 Å apart.", "atoms_as_element_x_y_z_spin": ["Sc 0.20 0.29 -1.09 -0.01", "H -0.20 -0.29 1.09 0.00", "O 0.56 -0.86 0.90 0.00", "O -1.23 1.07 0.30 0.00", "O 1.25 1.55 -2.32 0.00", "O 1.79 -0.94 -1.75 0.05", "O -0.80 -1.50 -1.74 0.81", "O 1.41 1.46 0.26 0.00", "O -1.45 1.12 -2.29 0.02", "O -1.97 -1.63 0.83 0.00", "Zr -0.26 -2.73 1.58 0.00", "O -1.46 1.08 2.82 0.00", "O -0.78 -1.60 3.36 0.00", "Zr -2.86 0.09 1.54 0.00", "Zr 2.48 0.14 1.56 0.00", "O 1.16 1.45 2.81 0.00", "Zr -0.20 2.48 1.54 0.00"]}, "spin_on_all_atoms_by_element": {"HSE06": {"H": 0.0, "Hf": -0.01, "O": 1.04, "Sc": -0.01, "Zr": -0.02}, "DD-PBE0": {"H": 0.0, "Hf": -0.01, "O": 1.04, "Sc": -0.01, "Zr": -0.02}, "r²SCAN": {"H": 0.0, "Hf": -0.01, "O": 1.04, "Sc": -0.01, "Zr": -0.02}, "PBEsol": {"H": 0.0, "Hf": -0.01, "O": 1.04, "Sc": -0.01, "Zr": -0.02}}, "isotopes": {"⁴⁵Sc": {"I": "7/2", "γ/2π_MHz/T": 10.359, "Q_barn": -0.22, "natural_abundance_percent": 100.0, "tests_on_radicals": {"with pure d spin": {"all_electron_a_in_HSE06_MHz": -230, "VASP's_error_percent": {"HSE06": 3, "r²SCAN": -24, "PBEsol": 4}}, "with s-like spin": {"all_electron_a_in_HSE06_MHz": 1569, "VASP's_error_percent": {"HSE06": -4, "r²SCAN": 1, "PBEsol": -4}}, "VASP's_error_in_b_in_HSE06_percent": 13}}, "¹H": {"I": "1/2", "γ/2π_MHz/T": 42.577, "natural_abundance_percent": 99.9885, "tests_on_radicals": {"with s-like spin": {"all_electron_a_in_HSE06_MHz": 1440, "VASP's_error_percent": {"HSE06": 0, "r²SCAN": 1, "PBEsol": 0}}}}, "¹⁷O": {"I": "5/2", "γ/2π_MHz/T": -5.774, "Q_barn": -0.0256, "natural_abundance_percent": 0.038, "tests_on_radicals": {"with s-like spin": {"all_electron_a_in_HSE06_MHz": -275, "VASP's_error_percent": {"HSE06": 3, "r²SCAN": 15, "PBEsol": 6}}, "with pure p spin": {"all_electron_a_in_HSE06_MHz": -58.8, "VASP's_error_percent": {"HSE06": 5, "r²SCAN": 69, "PBEsol": 19}}, "VASP's_error_in_b_in_HSE06_percent": 2}}, "¹⁷⁷Hf": {"I": "7/2", "γ/2π_MHz/T": 1.728, "Q_barn": 3.37, "natural_abundance_percent": 18.6, "tests_on_radicals": {"with pure d spin": "none", "with s-like spin": {"all_electron_a_in_HSE06_MHz": 511, "VASP's_error_percent": {"HSE06": 10, "r²SCAN": 10, "PBEsol": 12}}, "VASP's_error_in_b_in_HSE06_percent": -7}}, "⁹¹Zr": {"I": "5/2", "γ/2π_MHz/T": -3.975, "Q_barn": -0.176, "natural_abundance_percent": 11.22, "tests_on_radicals": {"with pure d spin": {"all_electron_a_in_HSE06_MHz": 241, "VASP's_error_percent": {"HSE06": 16, "r²SCAN": 58}}, "with s-like spin": {"all_electron_a_in_HSE06_MHz": -255, "VASP's_error_percent": {"HSE06": -12, "r²SCAN": -9, "PBEsol": -10}}, "VASP's_error_in_b_in_HSE06_percent": 0}}}, "about_the_shells": "No symmetry was imposed on the runs. The approximate point group has those of the crystal's operations that keep the nearby atoms within 0.07 Å (0.2 Å in a flexible network, if its bonds match), and the main spins and their couplings within 15%, in HSE06 or on a mesh if one was run. Spins and tensors are averaged over it, since the supercell and its k-point often have less symmetry than the defect. Where they split like nuclei by more than that, the group found is too low. A shell is the nuclei of one element that lie about as far from the defect's middle and whose principal values match within about 5% of the largest, by symmetry or by chance. Its values are their mean, and its place, neighbours and axis are those of one of them. Only the defect's own atoms, those with the most spin and the most strongly coupled are given, and none that lies nearly as close to the defect's image in the next cell. The values are for one frozen structure, whose spin can be gathered on fewer atoms than ESR finds. A real centre that hops or tunnels between like distortions shows their average, and one on another of the host's sites may differ.", "approximate_point_group": "C1", "shells": [{"nucleus": "⁴⁵Sc", "count": 1, "role": "the defect's own", "place_Å": "0.20 0.29 -1.09", "from_the_nearest_atom_with_the_most_spin_Å": 2.15, "neighbours": "7 O at 2.05 to 2.32 Å and 1 H at 2.28 Å", "spin_on_each_atom": {"HSE06": -0.011, "DD-PBE0": -0.012, "r²SCAN": -0.013, "PBEsol": -0.011}, "spin_in_its_sphere_in_HSE06": {"s": -0.002, "p": -0.002, "d": -0.012}, "isotropic_a_MHz": {"HSE06": -15.3, "DD-PBE0": -14.6, "r²SCAN": -17.3, "PBEsol": -10.8}, "core's_part_of_a_in_HSE06_MHz": 1.64, "axial_b_MHz": {"HSE06": -0.31, "DD-PBE0": -0.32, "r²SCAN": -0.29, "PBEsol": -0.32}, "principal_values_in_HSE06_MHz": [-15.9, -15.0, -14.9], "axis_of_b_in_HSE06": "0.91 -0.25 0.32", "quadrupole_coupling_eQVzz/h_MHz": {"HSE06": -16.0, "DD-PBE0": -16.1, "r²SCAN": -16.5, "PBEsol": -16.4}, "η_in_HSE06": 0.88}, {"nucleus": "¹H", "count": 1, "role": "the defect's own", "place_Å": "-0.20 -0.29 1.09", "from_the_nearest_atom_with_the_most_spin_Å": 3.14, "neighbours": "1 O at 0.98 Å, 1 Sc at 2.28 Å and 1 Zr at 2.49 Å", "spin_on_each_atom": {"HSE06": 0.0, "DD-PBE0": 0.0, "r²SCAN": 0.0, "PBEsol": 0.0}, "isotropic_a_MHz": {"HSE06": -0.24, "DD-PBE0": -0.24, "r²SCAN": -0.31, "PBEsol": -0.27}, "axial_b_MHz": {"HSE06": 1.97, "DD-PBE0": 1.91, "r²SCAN": 1.75, "PBEsol": 1.38}, "principal_values_in_HSE06_MHz": [3.7, -2.7, -1.74], "axis_of_b_in_HSE06": "0.15 0.41 0.90"}, {"nucleus": "¹⁷O", "count": 1, "role": "the one with the most spin in HSE06", "place_Å": "-0.80 -1.50 -1.74", "neighbours": "1 Sc at 2.15 Å, 1 Hf at 2.26 Å and 1 Zr at 2.28 Å", "spin_on_each_atom": {"HSE06": 0.815, "DD-PBE0": 0.787, "r²SCAN": 0.713, "PBEsol": 0.552}, "spin_in_its_sphere_in_HSE06": {"s": 0.012, "p": 0.658}, "isotropic_a_MHz": {"HSE06": -46.8, "DD-PBE0": -42.4, "r²SCAN": -86.4, "PBEsol": -21.7}, "core's_part_of_a_in_HSE06_MHz": 104, "axial_b_MHz": {"HSE06": -122, "DD-PBE0": -118, "r²SCAN": -108, "PBEsol": -81.5}, "principal_values_in_HSE06_MHz": [-290, 75.4, 74.4], "axis_of_b_in_HSE06": "0.79 -0.51 0.35", "quadrupole_coupling_eQVzz/h_MHz": {"HSE06": -13.8, "DD-PBE0": -13.3, "r²SCAN": -11.8, "PBEsol": -8.3}, "η_in_HSE06": 0.03}, {"nucleus": "¹⁷O", "count": 1, "place_Å": "-3.30 -0.94 -1.72", "from_the_nearest_atom_with_the_most_spin_Å": 2.57, "neighbours": "2 Hf at 2.02 to 2.23 Å and 1 Zr at 2.17 Å", "spin_on_each_atom": {"HSE06": 0.091, "DD-PBE0": 0.101, "r²SCAN": 0.118, "PBEsol": 0.137}, "spin_in_its_sphere_in_HSE06": {"s": 0.003, "p": 0.083}, "isotropic_a_MHz": {"HSE06": -15.8, "DD-PBE0": -15.0, "r²SCAN": -21.0, "PBEsol": -10.3}, "core's_part_of_a_in_HSE06_MHz": 13.4, "axial_b_MHz": {"HSE06": -15.9, "DD-PBE0": -17.3, "r²SCAN": -19.7, "PBEsol": -21.3}, "principal_values_in_HSE06_MHz": [-47.5, 0.24, -0.06], "axis_of_b_in_HSE06": "1.00 0.05 0.00", "quadrupole_coupling_eQVzz/h_MHz": {"HSE06": 2.0, "DD-PBE0": 1.99, "r²SCAN": 1.93, "PBEsol": 1.86}, "η_in_HSE06": 0.86}, {"nucleus": "¹⁷O", "count": 1, "place_Å": "1.79 -0.94 -1.75", "from_the_nearest_atom_with_the_most_spin_Å": 2.65, "neighbours": "1 Hf at 2.03 Å, 1 Sc at 2.11 Å and 1 Zr at 2.16 Å", "spin_on_each_atom": {"HSE06": 0.053, "DD-PBE0": 0.061, "r²SCAN": 0.084, "PBEsol": 0.112}, "spin_in_its_sphere_in_HSE06": {"s": 0.002, "p": 0.048}, "isotropic_a_MHz": {"HSE06": -8.94, "DD-PBE0": -8.82, "r²SCAN": -13.8, "PBEsol": -7.34}, "core's_part_of_a_in_HSE06_MHz": 7.79, "axial_b_MHz": {"HSE06": -9.36, "DD-PBE0": -10.7, "r²SCAN": -14.0, "PBEsol": -17.4}, "principal_values_in_HSE06_MHz": [-27.7, 0.54, 0.3], "axis_of_b_in_HSE06": "0.91 0.41 0.03", "quadrupole_coupling_eQVzz/h_MHz": {"HSE06": 1.13, "DD-PBE0": 1.04, "r²SCAN": 0.95, "PBEsol": 1.04}, "η_in_HSE06": 0.91}, {"nucleus": "¹⁷⁷Hf", "count": 1, "place_Å": "-2.56 -2.66 -0.95", "from_the_nearest_atom_with_the_most_spin_Å": 2.26, "neighbours": "7 O at 2.02 to 2.26 Å", "spin_on_each_atom": {"HSE06": -0.012, "DD-PBE0": -0.012, "r²SCAN": -0.012, "PBEsol": -0.009}, "spin_in_its_sphere_in_HSE06": {"p": -0.001, "d": -0.011}, "isotropic_a_MHz": {"HSE06": -14.9, "DD-PBE0": -14.5, "r²SCAN": -14.6, "PBEsol": -11.4}, "axial_b_MHz": {"HSE06": -0.6, "DD-PBE0": -0.55, "r²SCAN": -0.49, "PBEsol": -0.28}, "principal_values_in_HSE06_MHz": [-16.1, -14.8, -13.7]}, {"nucleus": "¹⁷O", "count": 1, "place_Å": "-1.95 -1.60 -4.26", "from_the_nearest_atom_with_the_most_spin_Å": 2.77, "neighbours": "2 Zr at 2.04 to 2.14 Å and 1 Hf at 2.15 Å", "spin_on_each_atom": {"HSE06": 0.022, "DD-PBE0": 0.023, "r²SCAN": 0.025, "PBEsol": 0.027}, "spin_in_its_sphere_in_HSE06": {"s": 0.001, "p": 0.021}, "isotropic_a_MHz": {"HSE06": -4.83, "DD-PBE0": -4.53, "r²SCAN": -5.43, "PBEsol": -3.28}, "core's_part_of_a_in_HSE06_MHz": 3.35, "axial_b_MHz": {"HSE06": -4.26, "DD-PBE0": -4.41, "r²SCAN": -4.63, "PBEsol": -4.52}, "principal_values_in_HSE06_MHz": [-13.3, -0.63, -0.53], "axis_of_b_in_HSE06": "0.37 -0.04 0.93", "quadrupole_coupling_eQVzz/h_MHz": {"HSE06": 2.19, "DD-PBE0": 2.15, "r²SCAN": 2.03, "PBEsol": 1.85}, "η_in_HSE06": 0.73}, {"nucleus": "⁹¹Zr", "count": 1, "place_Å": "-0.18 -2.62 -3.63", "from_the_nearest_atom_with_the_most_spin_Å": 2.28, "neighbours": "7 O at 2.02 to 2.28 Å", "spin_on_each_atom": {"HSE06": -0.009, "DD-PBE0": -0.009, "r²SCAN": -0.009, "PBEsol": -0.007}, "spin_in_its_sphere_in_HSE06": {"s": -0.002, "d": -0.007}, "isotropic_a_MHz": {"HSE06": 7.73, "DD-PBE0": 7.38, "r²SCAN": 6.78, "PBEsol": 5.7}, "axial_b_MHz": {"HSE06": 0.29, "DD-PBE0": 0.32, "r²SCAN": 0.35, "PBEsol": 0.38}, "principal_values_in_HSE06_MHz": [8.31, 7.58, 7.29], "axis_of_b_in_HSE06": "0.90 -0.23 0.37", "quadrupole_coupling_eQVzz/h_MHz": {"HSE06": -35.7, "DD-PBE0": -35.2, "r²SCAN": -33.4, "PBEsol": -30.7}, "η_in_HSE06": 0.3}], "agreement_between_methods": {"about": "Each is against HSE06. The overlap is 1 − Σ|s − s′|/Σ(|s| + |s′|) over all atoms, and is 1 where their spins are the same. The counts and the mean are over the shells above that have a principal value of 5 MHz or more in HSE06, and the mean is of the changes' sizes, in the principal value whose axis lies nearest to that of HSE06's largest. DD-PBE0 has nearly HSE06's share of exact exchange in this host, so their agreement is little test.", "DD-PBE0": {"overlap_of_the_atoms'_spins": 0.97, "shells_with_the_same_sign_of_a": "7 of 7", "same_strongest_shell": true, "mean_change_in_the_largest_principal_value_percent": 4}, "r²SCAN": {"overlap_of_the_atoms'_spins": 0.9, "shells_with_the_same_sign_of_a": "7 of 7", "same_strongest_shell": true, "mean_change_in_the_largest_principal_value_percent": 17}, "PBEsol": {"overlap_of_the_atoms'_spins": 0.75, "shells_with_the_same_sign_of_a": "7 of 7", "same_strongest_shell": true, "mean_change_in_the_largest_principal_value_percent": 26}}, "host_crystal": {"space_group": "Pc", "primitive_cell_Å": ["0.0000 5.0511 0.0000", "-0.0077 0.0000 5.0781", "5.2654 0.0000 -0.0080"], "supercell_matrix": [[-2, 1, -1], [1, -2, -1], [-1, -2, 1]], "nearest_image_Å": 12.5}, "run_times": ["a rough start in PBEsol or PBEsol+U, an HSE06 relaxation, and the couplings in HSE06 and then in the three other methods, in VASP (145 atoms): 18,682 s on 16 vCPUs (Intel Xeon)."]}